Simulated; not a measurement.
{"formula": "AuInSe2", "space_group": "I-42m", "property": "surface energy and band edges", "of": {"face": "(0 0 1)", "termination": "Au, with 2 Se at 0.23 Å beneath it as cut"}, "method": {"name": "r²SCAN+rVV10 on a slab, with HSE06 for the band edges that are marked so", "program": "dft", "known_error": "In our tests on ten faces, ionisation energies were on average 0.4 eV off in HSE06 and 0.8 in r²SCAN, and up to 1.1 and 1.7 too low (MgO), and seven faces' affinities 0.3 and 0.4 eV off on average, and up to 0.9 and 1.2; the surface energy is untested."}, "notes": ["The cut breaks only long contacts, 3.0 Au–Au (2.85 Å) per nm², for the two new faces together.", "The slab is bare and stoichiometric. A learned potential (PET-OMat) chose its cut and starting positions, from which r²SCAN+rVV10 relaxed it, with its middle held. A reconstruction may have been missed.", "The remaining notes are on the crystal's structure and ground state.", "The gap in r²SCAN+rVV10 is typically 20 to 30% too narrow, by our tests.", "With spin–orbit coupling a gap in r²SCAN+rVV10 is usually too narrow, so it needn't be nearer the real one than the gap without."], "structure": {"cell": {"a": 5.805, "c": 13.158}, "sites": [["Au", "4e", 0, 0, 0.1083], ["In", "4d", 0, 0.5, 0.25], ["Se", "8i", 0.2061, 0.2061, 0.3745]], "relaxed_in": "r²SCAN+rVV10", "starting_structure": "a calculated one from the Open Quantum Materials Database", "slab": {"atoms": 24, "thickness_A": 19.7, "surface_cell": {"a": 5.81, "b": 5.81, "gamma": 90.0}}}, "values": {"surface_energy_J_per_m2": 0.2, "ionisation_energy_eV": 6.02, "electron_affinity_eV": 4.22, "ionisation_energy_hse06_eV": 6.3, "electron_affinity_hse06_eV": 3.97, "gap_at_face_eV": 1.8, "tensile_surface_stress_averaged_over_directions_N_per_m": 0.0, "outer_atoms_move_out_from_slab_middle_A": {"Au": -0.03}}, "ground_state": {"method": "r²SCAN+rVV10", "program": "dft", "energy_above_hull_meV_per_atom": 16, "magnetic_order": "none"}, "notes_on_the_results": {"notes": ["The values leave out spin–orbit coupling, which takes the crystal's gap from 1.80 to 1.68 eV, and can move both band edges."]}, "run_times": {"this_property": ["The learned potential PET-OMat, first guess at the structure, which DFT may not use (8 atoms): 6 s on 4 vCPUs (AMD EPYC).", "The learned potential PET-OMat, screening and relaxations of candidate slabs, 3 runs (at most 128 atoms): from 51 s (1 face) to 2.8 min (12 faces) on 16 vCPUs, summing to 4.6 min.", "r²SCAN+rVV10 relaxation in a fixed cell (16 atoms, 9 k-points, cell with vacuum, 4 steps): 33 s on 4 vCPUs (Intel Xeon).", "r²SCAN+rVV10 relaxation in a fixed cell, 5 runs (cell with vacuum): from 14 s (24 atoms, 9 k-points, 2 steps) to 41 s (64 atoms, 3 k-points, 5 steps) on 16 vCPUs, summing to 2.5 min.", "r²SCAN+rVV10 single point, 6 runs: from 11 s (8 atoms, 4×4×4 k-mesh) to 47 s (24 atoms, 16 k-points, cell with vacuum) on 4 vCPUs (Intel Xeon), summing to 2.7 min.", "r²SCAN+rVV10 single point, 6 runs (cell with vacuum): from 10 s (40 atoms, 3 k-points) to 40 s (64 atoms, 8 k-points) on 16 vCPUs, summing to 2.4 min.", "r²SCAN+rVV10 single point with band energies, 3 runs (cell with vacuum): from 11 s (24 atoms, 16 k-points, bands at 17 k-points) to 5.4 min (64 atoms, 8 k-points, bands at 22 k-points) on 16 vCPUs, summing to 7.3 min.", "r²SCAN+rVV10 single point with band energies, 2 runs (8 atoms, bands at 1 k-point): 9 s (32 k-points) and 12 s (75 k-points) on 4 vCPUs (Intel Xeon).", "HSE06 single point with band energies (8 atoms, 75 k-points, bands at 4 k-points): 15 s on 16 vCPUs (AMD EPYC).", "HSE06 single point, 3 runs (cell with vacuum): from 21 s (16 atoms, 9 k-points) to 79 s (24 atoms, 9 k-points) on 16 vCPUs, summing to 2.7 min.", "Together these used 5.5 vCPU-hours.", "These runs were for 3 cuts of its faces together."]}}